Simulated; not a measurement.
{"formula": "BaB2Se4", "space_group": "Cc", "property": "point defect", "of": {"defect": "Cr on Ba's site"}, "method": {"name": "r²SCAN+rVV10 supercell at one k-point, searched from several starting structures in PBEsol, corrected for its size, and set against HSE06's band edges", "program": "VASP 6.6.1, with our DFT code for the band edges and the permittivity, and pydefect 0.10.1 for the correction", "known_error": "Twenty-nine levels of Ti to Cu, nearly all in tetrahedral semiconductors, were 0.2 eV from measured ones on average, but both in gaps of over 3.5 eV were 0.8 too high; formation energies were 0.5 eV off for Schottky and Frenkel pairs, nearly all in halides, and a like calculation of neutral oxygen vacancies was 0.8 eV off."}, "notes": ["Charges from +5 to −4 were calculated, in a supercell of 56 atoms whose images lie 11.7 Å apart. There, at one mean-value k-point, away from Γ, VASP relaxed 54 defect structures with PBEsol, and then, with r²SCAN+rVV10, the best at each charge that the defect held. A relaxation stops, often at its first step in the second functional, once it is predicted to gain under 4 meV more in the first or 8 meV in the second, and that gain is counted. One that runs out of steps may have up to 50 meV left. The size correction (after Kumagai and Oba) uses a static permittivity of 9.0 to 10.7 by axis.", "The remaining notes are on the crystal's structure and ground state.", "The gap in r²SCAN+rVV10 is typically 20 to 30% too narrow, by our tests."], "caution": "Some of these results are doubtful; see the notes after them.", "structure": {"cell": {"a": 6.927, "b": 16.517, "c": 6.38, "beta": 112.34}, "sites": [["Ba", "4a", 0, 0.1556, 0], ["B", "4a", 0.0821, 0.4798, 0.9101], ["B", "4a", 0.3109, 0.1352, 0.588], ["Se", "4a", 0.105, 0.2191, 0.5301], ["Se", "4a", 0.2712, 0.4854, 0.7311], ["Se", "4a", 0.3088, 0.0475, 0.7906], ["Se", "4a", 0.4904, 0.1399, 0.4133]], "relaxed_in": "r²SCAN+rVV10", "starting_structure": "a guess, made by putting other elements into another crystal's structure, and relaxing or resizing it with learned potentials"}, "values": {"stable_charges": null, "transition_levels": null, "formation_energy_with_fermi_level_at_valence_band_top_eV": null, "formation_energy_with_fermi_level_in_mid_gap_eV": null}, "ground_state": {"method": "r²SCAN+rVV10", "program": "our DFT code", "energy_above_hull_meV_per_atom": 0, "magnetic_order": "none"}, "notes_on_the_results": {"notes": ["The band edges are HSE06's, by our DFT code, 2.9 eV apart. Aligned by the mean electrostatic potential, HSE06's valence-band top lies 0.29 eV below r²SCAN+rVV10's, and its conduction-band bottom 0.24 eV above r²SCAN+rVV10's, whose gap is 2.39 eV with the supercell's settings. Unless it is said below, a deep level stays put while those edges move, so its depth changes by that edge's shift.", "The defect's levels aren't settled, since at a charge of +5, +4, +2 and −4 the whole cell rearranged. Started from the same rearrangement, the perfect supercell gains nothing that matters in PBEsol, so the rearrangement is the defect's own, and reaches too far for this cell.", "The study goes on without counting those runs of the defect, so none of the numbers below is settled. That leaves no calculated state at a charge of +5 and −4, though one there may be stable. It may lie far lower, so any formation energy below may be far too high, and any charge beyond those that were calculated is a guess. As the Fermi level rises through the gap, the defect's charge goes from +1 to 0, then −1, then −3. (+1/0) lies 0.24 eV above the valence-band top and 2.68 eV below the conduction-band bottom. (0/−1) lies 1.74 eV above the valence-band top and 1.18 eV below the conduction-band bottom. (−1/−3) lies 2.91 eV above the valence-band top and 0.01 eV below the conduction-band bottom. It takes more than one electron at once (negative U), and there the charge −2 lies 1.07 eV higher.", "At a charge of +1, with three unpaired electrons and 86% of the atoms' spin on one Cr, it has 5 Se at 2.52 to 2.60 Å and 2 B at 2.80 to 3.08 Å, where Ba had 10 Se at 3.35 to 4.06 Å and 4 B at 3.56 to 4.00 Å (of which 2 B are now 4.94 to 5.85 Å away and 6 Se are now 3.71 to 5.99 Å away), and lies 2.2 Å off the site, and one Se atom has moved 1.5 Å towards the defect's site. At a charge of 0, with four unpaired electrons and 94% of the atoms' spin on one Cr, it has 6 Se at 2.49 to 4.20 Å and 3 B at 2.76 to 3.76 Å, where Ba had 10 Se at 3.35 to 4.06 Å and 4 B at 3.56 to 4.00 Å (of which 1 B is now 5.08 Å away and 4 Se are now 3.68 to 4.98 Å away), and lies 1.1 Å off the site. At a charge of −1, with five unpaired electrons and 93% of the atoms' spin on one Cr, it has 3 Se at 2.48 to 2.63 Å and 3 B at 2.73 to 3.83 Å, where Ba had 10 Se at 3.35 to 4.06 Å and 4 B at 3.56 to 4.00 Å (of which 1 B is now 6.08 Å away and 7 Se are now 3.64 to 5.64 Å away), and lies 2.1 Å off the site. At a charge of −3, with three unpaired electrons and 84% of the atoms' spin on one Cr, it has 3 B at 2.23 to 3.91 Å and 4 Se at 2.43 to 4.19 Å, where Ba had 10 Se at 3.35 to 4.06 Å and 4 B at 3.56 to 4.00 Å (of which 1 B is now 6.25 Å away and 6 Se are now 3.71 to 5.97 Å away), and lies 2.2 Å off the site.", "Formation energy, not settled: 2.19 eV with the Fermi level in mid-gap (1.94 eV at the valence-band top and 0.98 eV at the conduction-band bottom), under the conditions of growth that favour the defect most, with chemical potentials, counted from the elements at 0 K, of −1.91 eV for Cr and −4.89 eV for Ba, in equilibrium with solid BSe from our own calculations, solid Ba₂B₄Se₁₃ from the Materials Project and solid Cr₂Se₃ from the Materials Project.", "At a charge of −1 the defect can capture a hole from the valence-band top, which frees 1.74 eV. Its luminescence isn't settled, since its levels aren't, so these numbers are only for information. The atoms then move, by 11.2 amu^½ Å in mass-weighted distance, and give 0.65 eV to phonons, so the emission peaks at 1.09 eV. Of that relaxation, 0.14 eV is the correction for the cell's size, mostly for the ions' polarisation beyond it. The motion and its forces are only those within the cell. By the forces that set off that motion, the phonons' mean energy is 27 meV, and so the Huang–Rhys factor is 24. That makes the band 0.31 eV wide at half its height in the cold, and 0.45 eV at 300 K. The two states' parabolas cross 0.46 eV up, which is the classical barrier to capture without light. Any error in HSE06's gap passes into these energies.", "At a charge of +5, +4, +3, +2, +1, 0, −2 and −4 at least one starting structure didn't settle, or rearranged the whole cell, and is left out. Where Cr has a partly filled d or f shell, its levels are less sure, since r²SCAN misplaces such a shell. That near the conduction-band bottom, and at so high a charge, (−1/−3) may not lie in the gap at all, given the error of the correction for the cell's size.", "These further numbers aren't settled. States at a charge of +4, +2 and −4 aren't counted, since the whole cell rearranged. If they are counted, then by r²SCAN+rVV10's own states, at +4, +3, +2, +1, 0, −1, −2, −3 and −4, (+2/+1) lies 0.18 eV above the valence-band top, the uncounted state at a charge of +4 misses being stable by 0.93 eV and the uncounted state at a charge of −4 misses being stable by 3.18 eV. A carrier in a wide orbital is counted from its band edge there, and moves with it from r²SCAN to HSE06. The energy of so spread a hole depends on the cell. At its one k-point, the perfect crystal's highest filled level lies 0.13 eV below the valence-band top.", "At a charge of +1, −1 and −3 it has moved so far that it is really an interstitial beside a vacancy. Only the nearest neighbours are listed, so longer bonds may be left out."]}, "run_times": {"this_property": ["Our DFT code, r²SCAN single point, 2 runs (14 atoms): 16 s (32 k-points) and 33 s (120 k-points) on 4 vCPUs (AMD EPYC).", "Our DFT code, r²SCAN single point with band energies (14 atoms, 32 k-points, bands at 80 k-points): 21 s on 16 vCPUs (AMD EPYC).", "Our DFT code, r²SCAN single point with band energies, 2 runs (14 atoms, 32 k-points): 22 s (bands at 15 k-points) and 26 s (bands at 25 k-points) on 4 vCPUs (AMD EPYC).", "Our DFT code, HSE06 single point with band energies (14 atoms, 32 k-points, bands at 3 k-points): 2.9 min on 16 vCPUs (AMD EPYC).", "Our DFT code, r²SCAN single point with band energies (14 atoms, 60 k-points, bands at 4 k-points): 22 s on 4 vCPUs (AMD EPYC).", "Our DFT code, r²SCAN DFPT Γ-point phonons, permittivity and Born charges with their ground state (14 atoms, 48 k-points, further k-points of its own for the field's response): 75 s on 16 vCPUs (AMD EPYC).", "pydefect, finite-size charge corrections, 57 runs: 2 to 3 s each on 4 vCPUs, summing to 2.2 min.", "Its runs, timed or not, include those on the perfect crystal, and any on an element, but not those behind its hull of competing phases."]}}